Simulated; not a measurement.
{"series": "On fluorinated monoclinic HfO₂(-111), with 18.3 F per nm², a reagent hands one NMe₂ to one Hf atom, and leaves with one of the surface's halogen atoms", "what_changes": "the reagent", "about": "These values are gathered from the members' own records, and the series may have further members that aren't given here. A pair of members is compared in the methods that have both. The methods disagree on it if two put it in opposite orders, each by more than any stated margin, and it's otherwise too close to tell if one is within that margin. Signs are counted likewise. A percentage is null where the mean size is within the margin. Agreement between methods doesn't show that they're right.", "quantities": [{"quantity": "the reaction energy, in eV", "methods_and_checks": ["A model of a step in thermal atomic layer etching. Materials and reagents are varied systematically, so this pair needn't be a known or workable etch. A star marks what is bound to the surface. Each gas is the one written molecule, though some would condense or form dimers, as those of Al and Ga do strongly. Plane-wave PAW DFT on slabs in the DFT code, with no zero-point terms. A learned potential proposed the structures, r²SCAN+rVV10 converged them, and any other method is a single point on those. This sort missed our check against the temperatures at which chlorosilanes begin to exchange Cl for F on fluoride powders, which tests only an order. Over 14 cases, the path's highest point over the free reagent in r²SCAN+rVV10 put 16 of 22 like pairs (73%) in the measured order, where the mark was 75% and chance gives 50%. No other reagent or sort of surface was tested. Si(CH₃)₄, which doesn't react, lay above SiCl₄ on 5 of the 5 fluorides that have both values, where the mark was 5 of 6. No single step's measured barrier was found. RPBE has no dispersion term, so can put a state that dispersion binds, as it does a large adsorbed molecule, far too high. The methods' agreement is therefore also counted without it. A search with twice the effort and another seed led DFT to a highest saddle or a product over 0.1 eV lower in 8 of 28 repeated cases (by up to 1.19 eV), and to another sort of outcome in 3. On bare oxides alone, it found a lower one in 4 of 7. "], "members": [{"member": "Ga(NMe₂)₃", "note": "F* + Ga(NMe₂)₃ → NMe₂* + GaF(NMe₂)₂. NMe₂ is dimethylamide. It's on the prepared surface, which can rebuild to a lower form. The surface after is in the lowest form that was found with the ligand on that atom, and not the path's own. Its own record lists a doubt.", "r²SCAN+rVV10": 0.31, "rev-vdW-DF2": 0.26, "RPBE": 0.39, "HSE06-D3(BJ)": 0.18, "ωB97M-V": 0.37}, {"member": "Si(CH₃)₃(NMe₂)", "note": "F* + Si(CH₃)₃(NMe₂) → NMe₂* + SiF(CH₃)₃. NMe₂ is dimethylamide. It's on the prepared surface, which can rebuild to a lower form. The surface after is in the lowest form that was found with the ligand on that atom, and not the path's own. Its own record lists a doubt.", "r²SCAN+rVV10": -0.07, "rev-vdW-DF2": -0.07, "RPBE": 0.1, "HSE06-D3(BJ)": -0.15, "ωB97M-V": 0.01}], "agreement": {"margin": 0.03, "all methods but RPBE": {"on_each_member's_sign": {"agree": 1, "disagree": 0, "too_close_to_tell": 1}, "on_each_pair's_order": {"agree": 1, "disagree": 0}}, "all methods": {"on_each_member's_sign": {"agree": 1, "disagree": 1}, "on_each_pair's_order": {"agree": 1, "disagree": 0}}, "rev-vdW-DF2 against r²SCAN+rVV10": {"on_each_member's_sign": {"agree": 2, "disagree": 0}, "on_each_pair's_order": {"agree": 1, "disagree": 0}, "mean_difference": -0.025, "mean_absolute_difference_as_percent_of_the_mean_size": 13.2, "mean_absolute_difference_in_changes_between_members_as_percent_of_their_mean_size": 13.2}, "HSE06-D3(BJ) against r²SCAN+rVV10": {"on_each_member's_sign": {"agree": 2, "disagree": 0}, "on_each_pair's_order": {"agree": 1, "disagree": 0}, "mean_difference": -0.105, "mean_absolute_difference_as_percent_of_the_mean_size": 55.3, "mean_absolute_difference_in_changes_between_members_as_percent_of_their_mean_size": 13.2}, "ωB97M-V against r²SCAN+rVV10": {"on_each_member's_sign": {"agree": 1, "disagree": 0, "too_close_to_tell": 1}, "on_each_pair's_order": {"agree": 1, "disagree": 0}, "mean_difference": 0.07, "mean_absolute_difference_as_percent_of_the_mean_size": 36.8, "mean_absolute_difference_in_changes_between_members_as_percent_of_their_mean_size": 5.3}, "RPBE against r²SCAN+rVV10": {"on_each_member's_sign": {"agree": 1, "disagree": 1}, "on_each_pair's_order": {"agree": 1, "disagree": 0}, "mean_difference": 0.125, "mean_absolute_difference_as_percent_of_the_mean_size": 65.8, "mean_absolute_difference_in_changes_between_members_as_percent_of_their_mean_size": 23.7}}}]}